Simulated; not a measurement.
{"case": "Pt in place of Ni at the interface of NiSi₂(110) on Si(110)", "method": "The results below are calculated by density functional theory, and not measured. Each follows the name of its functional. The learned potential PET-MAD relaxed 120 starting structures. From its lowest and displacements of the best, r²SCAN in our DFT code (PAW, 500 eV, Gaussian smearing of 0.1 eV) relaxed 16 to 0.02 eV/Å on a shifted 3×3 k-mesh, and gave the listed sites' values on 6×5. The slab has a dipole correction. Its two ends are held, at the distance that PET-MAD's relaxation or else the clean cell gave, unless r²SCAN's stress across it was over 0.3 GPa and so reset that. HSE06, also in our DFT code, ran on the whole cell at r²SCAN's structures. Its value is its difference from r²SCAN on 4×3, added to r²SCAN's. Taking that on 3×3 instead moves the energies and shifts that are given by up to 0.02 eV. For 3 of HSE06's sites our DFT code warned that a state with a gap or unpaired electrons might lie lower, which wasn't pursued. Band edges are the bulk crystal's in the same functional, placed in the cell by the potential at its atoms. For the lower density, only each region's lowest site, and any undistorted rival of a distorted one, were relaxed again by r²SCAN in a wider cell, with spin where they had it and values on 3×3. The meshes leave a change of under about 0.03 eV between the densities unresolved. A site has spin only where a moment is given. Nothing has spin–orbit coupling.", "check_against_measurements": "This method failed its check against measurements: r²SCAN missed 14 segregation and partition energies at silicides and germanides by 0.46 eV (root mean square), against 0.28 eV for guessing zero, though nearly all of those rest on one study each and about half weren't at equilibrium. Its shifts at the lowest site missed 22 measured changes in the effective barrier, mostly at unknown densities of dopant, by 0.26 eV, against 0.29 eV for guessing no change, and had the right sign for only 11 of the 15 that were 0.1 eV or more. No measurement tested the segregation energy from the semiconductor's interior, which site is lowest, the barriers themselves, or any value in HSE06 or at the lower density.", "numerical_checks": "In 24 cases at contacts, r²SCAN single points in VASP came within 0.08 eV of our DFT code's for one segregation energy each and any shift, and a finer k-mesh moved those by up to 0.04 eV. A longer search found no lower site for that energy but for a form of Se in Si that only a dense sheet can take. A slab thinner by a fifth moved four dopants' energies at one contact by up to 0.07 eV from the semiconductor's interior and 0.13 eV from the metal's.", "limits": "This is one ordered interface at 0 K, with one dopant atom in each cell. It has no steps, dislocations, vacancies, clusters or second phases, which can dominate a real sample, and nothing tests whether so much of the dopant would dissolve.", "interface": "Calculated figures here are r²SCAN's, unless another method is named. NiSi₂ (fluorite type, space group Fm-3m, with a = 5.39 Å before straining) is laid with its (110) face on Si(110), and its [0 0 1] direction along the semiconductor's [0 0 1]. The semiconductor has r²SCAN's own lattice, and the contact is strained to fit it, by +1.1% both along that direction and across it. That leaves it under a mean tension of 2.0 GPa, which a relaxed film lacks. That stress lowers a dopant's energy inside the contact by about 0.06 eV for each 5 Å³ that it adds, and does the opposite for one that shrinks the crystal. The Si ends in a plane of 6 Si. The next plane has 6 Si and 3 Ni, and the one over it 6 Si and 3 Ni. The bonds from the semiconductor to the contact, up to 1.2 times the sum of the covalent radii, are 6 Si–Si of 2.37 to 2.61 Å and 3 Si–Ni of 2.37 Å. The slab has 29 Å of the semiconductor under 15 Å of the contact. The contact's far face is held on the strained crystal's sites, and is bare. Hydrogen closes every bond of the semiconductor's far face. The learned potential PET-MAD searched over where each crystal ends and how the two lie, with single atoms of Ni and Si added or removed, and r²SCAN relaxed 10 of its lowest structures. The lowest of those was taken. Short anneals with that potential then found no lower arrangement of the same atoms. The search may have missed a lower structure, and kept only abrupt ones, so any mixing or further reaction of the two crystals is left out. The structure wasn't compared with a measured one.", "definitions": "The segregation energy is that of the cell with Pt on the lowest site found at the interface, less that with it on the lowest found in one side's interior, both in place of Ni. It is negative where the dopant prefers the interface, which reaches from about 3.9 Å under the boundary to 3.8 Å over it. The boundary is the height at which Si, below, meets NiSi₂. The energies in sites count from that lowest site at the interface. Every cell is neutral and has one dopant, so in an interior too the dopants form a sheet. Its carriers can pass to the other side, 1 to 2 nm away, so that reference isn't a bulk crystal's at a set Fermi level. The shift is the doped cell's barrier for electrons less the clean cell's, from the electrostatic potential at the deep atoms of each side, so that it includes any band bending in the first 1 to 2 nm. The barrier for holes changes by as much the other way. A barrier lies between the Fermi level and a band edge of bulk Si, and is negative where the Fermi level is in that band. Pt was also tried in place of Si or as an interstitial, with DFT only where the potential put that near the lowest. Sites that replace different atoms are compared at the chemical potentials that the crystals Si and NiSi₂ set.", "warnings": ["Some of these results are doubtful; see the notes after them."], "dopant_density_in_1e14_per_cm2": 1.59, "segregation_energy_eV": {"from the interior of NiSi₂": {"r2SCAN": -0.36, "HSE06": -0.3}}, "electron_barrier_shift_eV": {"r2SCAN": 0.01, "HSE06": 0.01}, "lowest_site_at_the_interface": {"relaxed_in": "r2SCAN", "place": "the first atomic layer of NiSi₂", "sort": "in place of Ni", "height_over_the_boundary_A": 1.0, "neighbours": "7 Si at 2.41 to 2.48 Å", "replaces_atom": 92}, "barriers_eV": {"r2SCAN": {"clean": {"for electrons": 0.33, "for holes": 0.45}, "doped": {"for electrons": 0.34, "for holes": 0.44}}, "HSE06": {"clean": {"for electrons": 0.46, "for holes": 0.69}, "doped": {"for electrons": 0.47, "for holes": 0.68}}}, "at_a_lower_density_in_r2SCAN": {"dopant_density_in_1e14_per_cm2": 0.8, "segregation_energy_eV": {"from the interior of NiSi₂": -0.32}, "electron_barrier_shift_eV": 0.0, "neighbours_at_the_interface": "7 Si at 2.41 to 2.48 Å"}, "over_all_sorts_of_site_in_r2SCAN": {"lowest_sort": {"at the interface": "in place of Si", "inside Si": "in place of Si", "inside NiSi₂": "in place of Si"}, "segregation_energy_eV": {"from the interior of Si": -1.93, "from the interior of NiSi₂": -0.36}, "electron_barrier_shift_eV": 0.16}, "sites": [{"relaxed_in": "r2SCAN", "place": "the interior of Si", "sort": "in place of Si", "height_over_the_boundary_A": -16.5, "neighbours": "4 Si at 2.33 to 2.34 Å", "replaces_atom": 45, "counts_as_the_interface": false, "energy_eV": {"r2SCAN": 1.81}}, {"relaxed_in": "r2SCAN", "place": "the first atomic layer of Si", "sort": "in place of Si", "height_over_the_boundary_A": -0.9, "neighbours": "5 Si at 2.35 to 2.39 Å", "replaces_atom": 89, "counts_as_the_interface": true, "energy_eV": {"r2SCAN": -0.12, "HSE06": 0.03}, "electron_barrier_shift_eV": {"r2SCAN": 0.16, "HSE06": 0.23}}, {"relaxed_in": "r2SCAN", "place": "the first atomic layer of NiSi₂", "sort": "in place of Ni", "height_over_the_boundary_A": 1.0, "neighbours": "7 Si at 2.41 to 2.48 Å", "replaces_atom": 92, "counts_as_the_interface": true, "energy_eV": {"r2SCAN": 0.0, "HSE06": 0.0}, "electron_barrier_shift_eV": {"r2SCAN": 0.01, "HSE06": 0.01}}, {"relaxed_in": "r2SCAN", "place": "the second atomic layer of NiSi₂", "sort": "in place of Ni", "height_over_the_boundary_A": 2.8, "neighbours": "8 Si at 2.44 to 2.54 Å", "replaces_atom": 94, "counts_as_the_interface": true, "energy_eV": {"r2SCAN": 0.39}, "electron_barrier_shift_eV": {"r2SCAN": -0.02}}, {"relaxed_in": "r2SCAN", "place": "the interior of NiSi₂", "sort": "in place of Si", "height_over_the_boundary_A": 8.5, "neighbours": "6 Si at 2.55 to 2.60 Å and 4 Ni at 2.58 to 2.60 Å", "replaces_atom": 134, "counts_as_the_interface": false, "energy_eV": {"r2SCAN": 0.23}}, {"relaxed_in": "r2SCAN", "place": "the interior of NiSi₂", "sort": "in place of Ni", "height_over_the_boundary_A": 8.5, "neighbours": "8 Si at 2.46 to 2.48 Å", "replaces_atom": 133, "counts_as_the_interface": false, "energy_eV": {"r2SCAN": 0.36, "HSE06": 0.3}}], "change_in_an_electrons_potential_energy": {"about": "In r²SCAN, with the dopant on that lowest site: the median over the other atoms in slices of 4 Å, against the deep atoms of Si.", "height_over_the_boundary_A": [-29, -25, -21, -17, -14, -10, -6, -2, 2, 6, 9, 13, 16], "eV": [0.0, 0.0, 0.0, 0.0, 0.0, 0.0, 0.0, 0.01, -0.03, -0.02, -0.01, -0.01, -0.01]}, "structures": {"about": "Cartesian positions in Å, both relaxed in r²SCAN. The doped one has the lowest site at the interface, and began from PET-MAD's relaxed structure. Atoms count from 1.", "cell": [[3.8496, 5.4442, 0.0], [-7.6993, 5.4442, 0.0], [0.0, 0.0, 60.1069]], "boundary_z": 37.58, "held_atoms": [1, 2, 3, 4, 13, 14, 15, 16, 25, 26, 27, 28, 37, 38, 39, 40, 41, 42, 142, 143, 144, 145, 146, 147, 160, 161, 162, 163, 164, 165, 178, 179, 180, 181, 182, 183], "clean": ["Si -1.930 8.170 7.656", "Si -3.856 4.066 7.655", "Si -3.855 5.438 9.564", "Si -1.930 6.798 9.565", "Si -1.926 8.160 11.488", "Si -3.850 4.078 11.488", "Si -3.847 5.438 13.412", "Si -1.922 6.801 13.412", "Si -1.918 8.161 15.338", "Si -3.843 4.079 15.338", "Si -3.839 5.440 17.263", "Si -1.914 6.802 17.264", "Si 1.919 2.726 7.656", "Si -3.855 9.510 7.656", "Si 3.844 5.438 9.565", "Si -5.780 6.798 9.564", "Si 1.924 2.716 11.488", "Si -3.850 9.522 11.488", "Si 3.852 5.438 13.412", "Si -5.771 6.801 13.412", "Si 1.932 2.717 15.338", "Si -3.843 9.523 15.338", "Si 3.860 5.440 17.263", "Si -5.764 6.802 17.264", "Si -1.930 2.726 7.655", "Si -0.006 4.066 7.656", "Si -0.006 5.438 9.565", "Si 1.919 6.797 9.564", "Si -1.926 2.715 11.487", "Si -0.001 4.077 11.488", "Si 0.003 5.438 13.412", "Si 1.928 6.801 13.412", "Si -1.918 2.717 15.337", "Si 0.007 4.079 15.338", "Si 0.011 5.440 17.263", "Si 1.936 6.802 17.263", "H -1.930 7.302 6.440", "H -3.857 4.933 6.439", "H -5.780 7.303 6.439", "H -3.855 10.377 6.439", "H -1.929 1.858 6.439", "H -0.006 4.934 6.439", "Si -1.910 8.162 19.189", "Si -3.835 4.080 19.189", "Si -3.831 5.441 21.114", "Si -1.906 6.803 21.115", "Si -1.902 8.164 23.040", "Si -3.827 4.082 23.039", "Si -3.823 5.442 24.963", "Si -1.898 6.805 24.966", "Si -1.895 8.165 26.892", "Si -3.819 4.083 26.888", "Si -3.815 5.444 28.812", "Si -1.890 6.806 28.819", "Si -1.886 8.167 30.746", "Si -3.811 4.084 30.735", "Si 1.939 2.718 19.189", "Si -3.835 9.525 19.189", "Si 3.868 5.441 21.114", "Si -5.756 6.803 21.115", "Si 1.947 2.720 23.040", "Si -3.827 9.526 23.039", "Si 3.876 5.442 24.964", "Si -5.748 6.805 24.966", "Si 1.955 2.721 26.892", "Si -3.819 9.527 26.888", "Si 3.884 5.444 28.812", "Si -5.740 6.806 28.819", "Si 1.963 2.723 30.746", "Si -3.811 9.528 30.735", "Si -1.910 2.718 19.189", "Si 0.015 4.080 19.189", "Si 0.019 5.441 21.114", "Si 1.944 6.803 21.115", "Si -1.902 2.720 23.040", "Si 0.023 4.082 23.039", "Si 0.026 5.442 24.964", "Si 1.951 6.805 24.966", "Si -1.895 2.721 26.892", "Si 0.030 4.083 26.888", "Si 0.034 5.444 28.812", "Si 1.959 6.806 28.819", "Si -1.886 2.723 30.746", "Si 0.039 4.084 30.735", "Si -3.807 5.452 32.651", "Si -1.882 6.806 32.673", "Si -1.878 8.170 34.596", "Si -3.802 4.075 34.555", "Si -3.806 5.462 36.470", "Si -1.880 6.888 36.571", "Si -3.816 4.119 38.434", "Ni -1.894 8.180 38.553", "Si -3.820 6.965 38.587", "Ni -3.821 5.501 40.384", "Si -5.748 4.171 40.319", "Si -5.744 6.857 40.415", "Ni -1.900 8.260 42.276", "Si -3.824 6.905 42.245", "Si -3.822 9.593 42.256", "Si 3.893 5.452 32.651", "Si -5.732 6.806 32.673", "Si 1.972 2.726 34.596", "Si -3.802 9.519 34.555", "Si 0.044 0.018 36.470", "Si -5.730 6.888 36.571", "Si -3.816 9.563 38.434", "Ni 1.956 2.736 38.553", "Si 0.030 1.521 38.587", "Ni 0.028 0.057 40.383", "Si 1.951 4.171 40.319", "Si -1.894 1.413 40.415", "Ni 1.950 2.816 42.276", "Si 0.026 1.461 42.245", "Si 0.027 4.149 42.256", "Si 0.043 5.452 32.651", "Si 1.968 6.806 32.673", "Si -1.878 2.726 34.596", "Si 0.047 4.075 34.555", "Si 0.044 5.462 36.470", "Si -1.880 1.443 36.571", "Si 0.034 4.119 38.434", "Ni -1.894 2.736 38.553", "Si 0.030 6.965 38.587", "Ni 0.028 5.501 40.384", "Si -1.898 4.171 40.319", "Si -1.894 6.857 40.415", "Ni -1.900 2.816 42.276", "Si 0.026 6.905 42.245", "Si -3.822 4.149 42.256", "Ni 0.026 5.546 44.134", "Si -1.899 4.193 44.146", "Si -1.896 6.887 44.160", "Ni -1.894 2.823 46.050", "Si 0.030 6.910 46.032", "Si -3.815 4.171 46.030", "Ni 0.039 5.539 47.912", "Si -1.888 4.186 47.941", "Si -1.884 6.889 47.935", "Ni -1.880 2.807 49.835", "Si 0.043 6.892 49.826", "Si -3.804 4.172 49.820", "Ni 0.048 5.527 51.719", "Si -1.877 4.179 51.719", "Si -1.877 6.875 51.719", "Ni -1.876 2.805 53.607", "Si 0.049 6.901 53.607", "Si -3.801 4.153 53.607", "Ni 0.026 0.102 44.134", "Si 1.950 4.193 44.146", "Si -1.896 1.443 44.160", "Ni 1.956 2.823 46.050", "Si 0.030 1.466 46.032", "Si 0.034 4.171 46.030", "Ni 0.039 0.095 47.912", "Si 1.962 4.186 47.941", "Si -1.884 1.445 47.935", "Ni 1.969 2.807 49.835", "Si 0.043 1.447 49.826", "Si 0.045 4.173 49.820", "Ni 0.048 0.083 51.719", "Si 1.972 4.179 51.719", "Si -1.877 1.431 51.719", "Ni 1.974 2.805 53.607", "Si 0.049 1.457 53.607", "Si 0.049 4.153 53.607", "Ni -3.823 5.546 44.134", "Si -5.749 4.193 44.146", "Si -5.745 6.887 44.160", "Ni -1.894 8.267 46.050", "Si -3.820 6.910 46.032", "Si -3.815 9.616 46.030", "Ni -3.811 5.539 47.912", "Si -5.737 4.186 47.941", "Si -5.733 6.889 47.935", "Ni -1.880 8.252 49.835", "Si -3.806 6.892 49.826", "Si -3.804 9.617 49.820", "Ni -3.802 5.527 51.719", "Si -5.727 4.179 51.719", "Si -5.727 6.875 51.719", "Ni -1.876 8.249 53.607", "Si -3.801 6.901 53.607", "Si -3.801 9.598 53.607"], "doped": ["Si -1.930 8.170 7.559", "Si -3.856 4.066 7.558", "Si -3.855 5.438 9.467", "Si -1.930 6.798 9.468", "Si -1.927 8.164 11.389", "Si -3.852 4.080 11.391", "Si -3.849 5.445 13.313", "Si -1.924 6.807 13.314", "Si -1.922 8.171 15.237", "Si -3.846 4.088 15.238", "Si -3.844 5.453 17.162", "Si -1.919 6.814 17.163", "Si 1.919 2.726 7.558", "Si -3.855 9.510 7.559", "Si 3.844 5.438 9.467", "Si -5.780 6.798 9.467", "Si 1.923 2.719 11.389", "Si -3.852 9.524 11.391", "Si 3.850 5.445 13.313", "Si -5.774 6.807 13.314", "Si 1.928 2.727 15.238", "Si -3.847 9.533 15.239", "Si 3.855 5.453 17.163", "Si -5.769 6.814 17.164", "Si -1.930 2.726 7.558", "Si -0.006 4.066 7.558", "Si -0.006 5.438 9.468", "Si 1.919 6.797 9.467", "Si -1.927 2.719 11.389", "Si -0.002 4.080 11.391", "Si 0.000 5.445 13.313", "Si 1.925 6.807 13.314", "Si -1.922 2.727 15.238", "Si 0.003 4.088 15.239", "Si 0.006 5.453 17.163", "Si 1.931 6.815 17.164", "H -1.930 7.302 6.342", "H -3.857 4.933 6.342", "H -5.780 7.303 6.342", "H -3.855 10.377 6.342", "H -1.929 1.858 6.342", "H -0.006 4.934 6.342", "Si -1.917 8.179 19.086", "Si -3.841 4.096 19.088", "Si -3.839 5.461 21.011", "Si -1.914 6.822 21.012", "Si -1.911 8.187 22.934", "Si -3.836 4.104 22.937", "Si -3.833 5.469 24.860", "Si -1.908 6.830 24.859", "Si -1.906 8.195 26.781", "Si -3.831 4.112 26.785", "Si -3.827 5.477 28.706", "Si -1.903 6.837 28.703", "Si -1.899 8.203 30.622", "Si -3.824 4.119 30.629", "Si 1.933 2.735 19.088", "Si -3.841 9.541 19.089", "Si 3.860 5.461 21.013", "Si -5.763 6.822 21.015", "Si 1.938 2.742 22.940", "Si -3.836 9.548 22.939", "Si 3.865 5.468 24.863", "Si -5.758 6.830 24.867", "Si 1.943 2.749 26.793", "Si -3.831 9.556 26.790", "Si 3.870 5.476 28.714", "Si -5.753 6.837 28.722", "Si 1.949 2.757 30.650", "Si -3.826 9.563 30.639", "Si -1.917 2.735 19.088", "Si 0.009 4.096 19.089", "Si 0.011 5.461 21.013", "Si 1.936 6.823 21.015", "Si -1.911 2.743 22.940", "Si 0.014 4.104 22.940", "Si 0.017 5.468 24.863", "Si 1.941 6.831 24.867", "Si -1.906 2.750 26.793", "Si 0.020 4.112 26.790", "Si 0.022 5.476 28.714", "Si 1.947 6.839 28.723", "Si -1.900 2.759 30.650", "Si 0.026 4.120 30.641", "Si -3.821 5.494 32.542", "Si -1.894 6.843 32.539", "Si -1.893 8.217 34.442", "Si -3.824 4.117 34.445", "Si -3.804 5.506 36.357", "Si -1.886 6.901 36.368", "Si -3.732 4.183 38.348", "Pt -1.908 8.196 38.481", "Si -3.928 6.874 38.559", "Ni -3.833 5.479 40.382", "Si -5.767 4.190 40.417", "Si -5.757 6.860 40.390", "Ni -1.905 8.220 42.312", "Si -3.829 6.883 42.250", "Si -3.826 9.570 42.242", "Si 3.874 5.490 32.558", "Si -5.748 6.843 32.581", "Si 1.958 2.757 34.511", "Si -3.821 9.561 34.467", "Si 0.004 0.068 36.383", "Si -5.749 6.924 36.503", "Si -3.923 9.631 38.358", "Ni 1.927 2.735 38.510", "Si 0.020 1.502 38.567", "Ni 0.007 0.059 40.372", "Si 1.951 4.144 40.308", "Si -1.902 1.420 40.396", "Ni 1.953 2.787 42.266", "Si 0.015 1.452 42.242", "Si 0.029 4.123 42.253", "Si 0.031 5.489 32.559", "Si 1.952 6.847 32.583", "Si -1.896 2.773 34.508", "Si 0.040 4.112 34.472", "Si 0.037 5.495 36.391", "Si -1.899 1.500 36.490", "Si 0.029 4.131 38.378", "Ni -1.878 2.747 38.513", "Si 0.124 6.877 38.558", "Ni 0.040 5.464 40.379", "Si -1.900 4.149 40.308", "Si -1.894 6.798 40.461", "Ni -1.910 2.801 42.270", "Si 0.027 6.881 42.243", "Si -3.834 4.121 42.254", "Ni 0.026 5.522 44.131", "Si -1.901 4.175 44.142", "Si -1.901 6.858 44.180", "Ni -1.893 2.805 46.043", "Si 0.030 6.892 46.028", "Si -3.818 4.151 46.034", "Ni 0.040 5.527 47.911", "Si -1.886 4.174 47.935", "Si -1.884 6.875 47.944", "Ni -1.879 2.805 49.833", "Si 0.044 6.886 49.824", "Si -3.804 4.167 49.823", "Ni 0.048 5.527 51.719", "Si -1.877 4.179 51.719", "Si -1.877 6.875 51.719", "Ni -1.876 2.805 53.607", "Si 0.049 6.901 53.607", "Si -3.801 4.153 53.607", "Ni 0.027 0.078 44.120", "Si 1.949 4.172 44.137", "Si -1.897 1.422 44.155", "Ni 1.957 2.806 46.042", "Si 0.030 1.448 46.022", "Si 0.034 4.154 46.030", "Ni 0.039 0.085 47.908", "Si 1.963 4.174 47.935", "Si -1.884 1.434 47.935", "Ni 1.971 2.803 49.833", "Si 0.044 1.442 49.822", "Si 0.047 4.167 49.822", "Ni 0.048 0.083 51.719", "Si 1.972 4.179 51.719", "Si -1.877 1.431 51.719", "Ni 1.974 2.805 53.607", "Si 0.049 1.457 53.607", "Si 0.049 4.153 53.607", "Ni -3.829 5.517 44.134", "Si -5.752 4.168 44.160", "Si -5.746 6.865 44.155", "Ni -1.896 8.247 46.063", "Si -3.821 6.891 46.029", "Si -3.816 9.600 46.027", "Ni -3.811 5.526 47.911", "Si -5.738 4.175 47.944", "Si -5.734 6.879 47.934", "Ni -1.879 8.248 49.839", "Si -3.805 6.885 49.824", "Si -3.803 9.612 49.821", "Ni -3.802 5.527 51.719", "Si -5.727 4.179 51.719", "Si -5.727 6.875 51.719", "Ni -1.876 8.249 53.607", "Si -3.801 6.901 53.607", "Si -3.801 9.598 53.607"]}, "notes_on_the_results": {"warnings": ["At the interface r²SCAN puts Pt 0.12 eV lower in place of Si, so the main values aren't those of its lowest site.", "Inside NiSi₂, r²SCAN puts Pt 0.13 eV lower in place of Si, so the main value from there isn't counted from its lowest site."]}, "run_times": ["r²SCAN relaxation in our DFT code, 18 runs (183 to 184 atoms): 166 to 476 s each on 16 vCPUs (AMD EPYC).", "search of the dopant's sites with the learned potential PET-MAD (183 atoms): 629 s on 16 vCPUs (AMD EPYC).", "r²SCAN single point in our DFT code, 18 runs (2 to 183 atoms): 3 to 497 s each on 16 vCPUs (AMD EPYC, Intel Xeon).", "HSE06 single point in our DFT code, 8 runs (183 atoms): 311 to 469 s each on 32 vCPUs (AMD EPYC).", "HSE06 single point in our DFT code (2 atoms): 7 s on 16 vCPUs (AMD EPYC).", "HSE06 single point in our DFT code (3 atoms): 26 s on 16 vCPUs (AMD EPYC).", "r²SCAN relaxation in our DFT code, 4 runs (366 atoms): 145 to 291 s each on 32 vCPUs (AMD EPYC).", "r²SCAN single point in our DFT code, 3 runs (366 atoms): 187 to 445 s each on 32 vCPUs (AMD EPYC).", "r²SCAN band edges of a bulk crystal in our DFT code, 2 runs (2 atoms): 5 s each on 16 vCPUs (AMD EPYC).", "HSE06 band edges of a bulk crystal in our DFT code (2 atoms): 7 s on 16 vCPUs (AMD EPYC)."]}